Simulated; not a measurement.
{"formula": "Li2MnBr4", "space_group": "Cmmm", "property": "dielectric response", "method": {"name": "r²SCAN+U (U = 1.7 eV on Mn) finite displacements for the vibrations and the Born charges, by forces and Berry phases, and HSE06 perturbation theory for the electronic permittivity, at 0 K, in its magnetic order", "program": "dft", "known_error": "In our tests of this method on magnetic insulators in which HSE06 gave a value, most of them with a U, the electronic permittivity was typically 5% from the measured one (12 crystals, whose mean errors reached 10%), and the static one typically 7% (15, many measured at room temperature, whose mean errors reached 21%)."}, "notes": ["The indices and the reflectance, at normal incidence, hold well below the gap and above the vibrations, and the polarisability is by Clausius and Mossotti's relation. A single permittivity is a mean over directions, and the single index and the reflectance follow from the mean electronic permittivity. The principal indices are listed lowest first, and the birefringence is their spread.", "Tensors have x along a and y in the plane of a and b, and a Born tensor is that of the atom at its site's listed position, with a row for each direction of the field. An element's sites are numbered in the structure's order.", "The listed frequencies are harmonic, at Γ and transverse, with each degenerate set given once. Stability away from Γ wasn't calculated.", "The remaining notes are on the crystal's structure and ground state.", "In our tests on five chlorides and bromides, the gap in r²SCAN with a U was up to 1.5 eV too narrow.", "r²SCAN+U can choose the wrong magnetic order, or give one to a crystal that really has none."], "caution": "Some of these results are doubtful; see the notes after them.", "structure": {"cell": {"a": 7.798, "b": 11.061, "c": 3.885}, "sites": [["Li", "4e", 0.25, 0.25, 0], ["Mn", "2c", 0.5, 0, 0.5], ["Br", "4g", 0.259, 0, 0], ["Br", "4j", 0, 0.2563, 0.5]], "relaxed_in": "r²SCAN+U (U = 1.7 eV on Mn)", "starting_structure": "a calculated one from the Materials Project"}, "values": {"static_permittivity": 10.9, "electronic_permittivity": 3.35, "ionic_permittivity": 7.5, "refractive_index": 1.83, "principal_refractive_indices": [1.799, 1.829, 1.863], "birefringence": 0.064, "reflectance_below_the_gap": 0.086, "electronic_polarisability_Å3_per_formula_unit": 17.6, "static_permittivity_tensor": [[9.85, 0, 0], [0, 10.9, 0], [0, 0, 11.9]], "electronic_permittivity_tensor": [[3.23, 0, 0], [0, 3.35, 0], [0, 0, 3.47]], "born_charges_e": [{"site": "Li", "mean": 1.22, "tensor": [[1.23, -0.27, 0], [-0.29, 1.22, 0], [0, 0, 1.22]]}, {"site": "Mn", "mean": 2.18, "tensor": [[1.76, 0, 0], [0, 2.17, 0], [0, 0, 2.62]]}, {"site": "Br1", "mean": -1.14, "tensor": [[-0.97, 0, 0], [0, -1.13, 0], [0, 0, -1.33]]}, {"site": "Br2", "mean": -1.17, "tensor": [[-1.14, 0, 0], [0, -1.18, 0], [0, 0, -1.2]]}], "infrared_active_frequencies_cm-1": [71, 76, 107, 142, 144, 154, 156, 157, 161, 264, 312], "permittivity_that_each_adds": [0.0, 0.03, 0.07, 1.27, 0.26, 2.35, 0.08, 1.5, 1.95, 0.0, 0.01], "other_optical_frequencies_cm-1": [65, 69, 84, 99, 126, 147, 175], "highest_polar_longitudinal_frequency_cm-1": 315}, "ground_state": {"method": "r²SCAN+U", "program": "dft", "energy_above_hull_meV_per_atom": 3, "magnetic_order": "antiferromagnetic"}, "notes_on_the_results": {"notes": ["Those differ slightly, which adds to the error of any difference between the runs, and can by itself fail a check.", "Perturbation theory here doesn't take r²SCAN with spin, so the electronic permittivity is HSE06's, on the same structure. The field's k-mesh was a little too coarse. So HSE06's response is corrected by half of the change that PBEsol+U shows from that mesh to a converged one, since HSE06's electronic permittivity changed by about that share in our tests. Uncorrected, the mean electronic permittivity is 3.31.", "Of the 7.50 that the ions add to the mean permittivity, 2.35 comes from the vibration at 154 cm⁻¹ (kinetic energy 62% Li, 21% Mn and 17% Br), 1.95 from that at 161 cm⁻¹ (61% Li, 24% Mn and 14% Br) and 1.50 from that at 157 cm⁻¹ (89% Li). The lowest vibration that adds 0.1 or more is at 142 cm⁻¹ (66% Mn and 31% Br), and adds 1.27. The polar vibrations' mean frequency, weighted by what each adds and taken over inverse squares, is 154 cm⁻¹.", "The lowest optical vibration's kinetic energy is 100% Br, and the highest one's 89% Li.", "The structure's symmetry forbids piezoelectricity.", "For comparison, the crystal was relaxed again and calculated wholly in PBEsol, with a U of 3.9 eV on Mn. Its volume there is 3.3% smaller. Its gap on the k-mesh is then 3.68 eV. That gives a mean electronic permittivity of 3.71 and a static one of 10.3, with the lowest vibration at 67 cm⁻¹. That relaxation, and any run in PBEsol with phonons or Berry phases, count in this record's times, but not in its values."]}, "run_times": {"this_property": ["r²SCAN+U finite-difference Γ-point phonons with their ground state (14 atoms, 24 k-points, spin-polarised): 43 s on 16 vCPUs (AMD EPYC).", "r²SCAN+U single point with Berry-phase polarisation, 8 runs (14 atoms, 36 k-points, spin-polarised): 12 to 23 s each on 4 vCPUs (AMD EPYC), summing to 2.6 min.", "r²SCAN+U single point with Berry-phase polarisation, 3 runs (14 atoms, 36 k-points, spin-polarised): 8 to 12 s each on 16 vCPUs, summing to 28 s.", "HSE06 single point (14 atoms, 8 k-points, spin-polarised): 13 s on 16 vCPUs (AMD EPYC).", "HSE06 DFPT permittivity and Born charges with their ground state (14 atoms, 8 k-points, spin-polarised): 11 min on 16 vCPUs (AMD EPYC).", "PBEsol+U single point, 3 runs (14 atoms, spin-polarised): from 10 s (24 k-points) to 15 s (120 k-points) on 4 vCPUs (AMD EPYC), summing to 38 s.", "PBEsol+U single point with band energies, 4 runs (14 atoms, 120 k-points, spin-polarised): from 7 s (bands at 18 k-points) to 18 s (bands at 70 k-points) on 16 vCPUs (AMD EPYC), summing to 45 s.", "PBEsol+U DFPT permittivity and Born charges with their ground state (14 atoms, 8 k-points, spin-polarised): 93 s on 4 vCPUs (Intel Xeon).", "PBEsol+U DFPT permittivity and Born charges with their ground state (14 atoms, 24 k-points, further k-points of its own for the field's response, spin-polarised): 18 s on 16 vCPUs (AMD EPYC).", "PBEsol+U relaxation (14 atoms, 24 k-points, spin-polarised, 5 steps): 14 s on 4 vCPUs (AMD EPYC).", "PBEsol+U DFPT Γ-point phonons, permittivity and Born charges with their ground state (14 atoms, 36 k-points, further k-points of its own for the field's response, spin-polarised): 77 s on 16 vCPUs (Intel Xeon).", "Together these used 4.4 vCPU-hours."]}}